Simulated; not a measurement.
{"formula": "BaBiO3", "space_group": "C2/m", "property": "Seebeck coefficient against doping and temperature", "of": {"carriers": "electrons"}, "method": {"name": "Boltzmann equation at a constant relaxation time, on HSE06's bands with spin–orbit coupling, as our own script fitted them to its levels and r²SCAN's", "program": "The DFT code and BoltzTraP2 26.3.1", "known_error": "In our tests on 16 doped crystals with gaps under 1 eV in r²SCAN, it missed 66 measured coefficients by 20 μV/K in the median, and nine in ten by under 70."}, "notes": ["BoltzTraP2 interpolated the bands from 641 k-points that symmetry leaves distinct, and misses further points near the edges by about 1 meV.", "Each mass is that of one parabolic band with as many electrons and the same conductivity or Seebeck coefficient. Those are of the electrons alone, and count the undoped crystal's own among them.", "The values without an axis are for grains of all orientations side by side. In so low a symmetry the axes are the conductivity's principal ones, which are found anew at each doping and temperature.", "While one sign of carrier conducts, the coefficient depends on how the relaxation time changes with energy, and not on its length. The second set of values has scattering in proportion to the density of states, which in doped crystals missed measurements by more, nearly always falling short, and sometimes had the wrong sign.", "Doping only moves the Fermi level in the static crystal's bands, which is crude at 10²¹ per cm³. Phonon drag and polarons are left out, and whether the crystal can be so doped or so heated isn't calculated."], "caution": "Some of these results are doubtful; see the notes after them.", "values": {"net_doping_per_cm3": [1e+18, 1e+19, 1e+20, 1e+21], "seebeck_coefficient_microvolt_per_K": {"300 K": [-355, -180, -66, null], "600 K": [-436, -280, -130, null], "900 K": [-175, -310, -180, null]}, "seebeck_coefficient_with_scattering_by_density_of_states_microvolt_per_K": {"300 K": [-274, -113, -19, null], "600 K": [-379, -199, -58, null], "900 K": [-315, -248, -96, null]}, "seebeck_coefficient_by_axis_microvolt_per_K": {"best conducting": {"300 K": [-346, -171, -62, null], "600 K": [-429, -270, -121, null], "900 K": [-183, -302, -170, null]}, "second": {"300 K": [-371, -192, -67, null], "600 K": [-458, -289, -131, null], "900 K": [-98, -325, -181, null]}, "third": {"300 K": [-358, -183, -72, null], "600 K": [-424, -289, -140, null], "900 K": [-246, -307, -192, null]}}, "conductivity_over_relaxation_time_1e18_per_ohm_m_s": {"300 K": [0.11, 1.1, 10, null], "600 K": [0.12, 1.1, 10, null], "900 K": [0.48, 1.1, 9.8, null]}, "conductivity_over_relaxation_time_by_axis_1e18_per_ohm_m_s": {"best conducting": {"300 K": [0.17, 1.6, 13, null], "600 K": [0.16, 1.4, 13, null], "900 K": [0.61, 1.5, 12, null]}, "second": {"300 K": [0.089, 0.93, 9.7, null], "600 K": [0.1, 0.96, 9.4, null], "900 K": [0.44, 1.0, 9.1, null]}, "third": {"300 K": [0.084, 0.83, 8.3, null], "600 K": [0.091, 0.83, 8.4, null], "900 K": [0.4, 0.94, 8.3, null]}}, "undoped_seebeck_coefficient_microvolt_per_K": {"600 K": -168, "900 K": -118}, "undoped_seebeck_coefficient_with_scattering_by_density_of_states_microvolt_per_K": {"600 K": -473, "900 K": -319}, "undoped_seebeck_coefficient_by_axis_microvolt_per_K": {"best conducting": {"600 K": -187, "900 K": -130}, "second": {"600 K": -10, "900 K": -30}, "third": {"600 K": -327, "900 K": -202}}, "undoped_conductivity_over_relaxation_time_1e18_per_ohm_m_s": {"600 K": 0.038, "900 K": 0.45}, "undoped_conductivity_over_relaxation_time_by_axis_1e18_per_ohm_m_s": {"best conducting": {"600 K": 0.05, "900 K": 0.56}, "second": {"600 K": 0.035, "900 K": 0.42}, "third": {"600 K": 0.029, "900 K": 0.36}}, "undoped_carriers_of_each_sign_per_cm3": {"600 K": 2.4e+17, "900 K": 3e+18}, "fermi_level_above_the_conduction_band_bottom_eV": {"300 K": [-0.03, 0.04, 0.2, null], "600 K": [-0.13, -0.01, 0.18, null], "900 K": [-0.17, -0.08, 0.14, null]}, "conductivity_mass_in_electron_masses": {"300 K": [0.25, 0.25, 0.27, null], "600 K": [0.26, 0.26, 0.28, null], "900 K": [0.27, 0.27, 0.29, null]}, "seebeck_mass_in_electron_masses": {"300 K": [0.34, 0.37, 0.49, null], "600 K": [0.42, 0.44, 0.54, null], "900 K": [0.5, 0.51, 0.58, null]}, "highest_power_factor_over_relaxation_time_1e10_W_per_m_K2_s": {"300 K": 5.9, "600 K": 20, "900 K": 39}, "doping_at_that_power_factor_per_cm3": {"300 K": 3e+20, "600 K": 3e+20, "900 K": 4e+20}, "seebeck_coefficient_at_that_power_factor_microvolt_per_K": {"300 K": -49, "600 K": -84, "900 K": -109}, "with_a_coefficient_of_at_least_100_microvolt_per_K": {"highest_power_factor_over_relaxation_time_1e10_W_per_m_K2_s": {"300 K": 4.3, "600 K": 20}, "doping_at_that_power_factor_per_cm3": {"300 K": 4e+19, "600 K": 2e+20}, "seebeck_coefficient_at_that_power_factor_microvolt_per_K": {"300 K": -101, "600 K": -100}}, "gap_of_these_bands_eV": 0.59}, "structure": {"cell": {"a": 10.641, "b": 6.15, "c": 6.207, "beta": 125.33}, "sites": [["Ba", "4i", 0.2489, 0, 0.7425], ["Bi", "2a", 0, 0, 0], ["Bi", "2d", 0, 0.5, 0.5], ["O", "4i", 0.2606, 0, 0.1886], ["O", "8j", 0.0396, 0.2577, 0.3011]], "relaxed_in": "r²SCAN", "starting_structure": "a calculated one from the Open Quantum Materials Database"}, "ground_state": {"method": "r²SCAN", "program": "dft", "energy_above_hull_meV_per_atom": 0, "magnetic_order": "none"}, "notes_on_the_results": {"notes": ["The bands are r²SCAN's, corrected by a fit to HSE06's own levels at 55 k-points. Near the edges the fit misses a point that is left out of it by about 3 meV, on average.", "The bands have a gap of 0.59 eV, against a gap of 0.22 eV in r²SCAN with spin–orbit coupling.", "Within 0.3 eV of their bottom, the conduction bands have minima at the zone-boundary point k = (0, 0, 0.5) (one valley), at the zone-boundary point k = (1, 0, −0.5) (one valley, 0.05 eV higher), at the zone-boundary point k = (0.5, 0.5, 0) (one valley, 0.22 eV higher) and at the zone-boundary point k = (0.5, 0.5, 0) (one valley, 0.22 eV higher). Here k is in the reciprocal axes of the conventional cell. Valleys with a barrier of under 15 meV between them count as one.", "The undoped crystal's own electrons and holes change the coefficient by 10 μV/K or more up to 10¹⁸ per cm³ at 600 K and up to 10¹⁹ at 900 K, and the second set's often at heavier doping and lower temperature too. Those values hang on the gap, and on giving electrons and holes the same relaxation time.", "The undoped values hang on the gap, and the coefficient above all on the assumption that electrons and holes have the same relaxation time. At 300 K the gap is too wide for the sums to give them.", "A null Seebeck coefficient at one doping is where the Fermi level would lie over 0.5 eV beyond the gap, which wasn't calculated.", "The highest power factor is sought among the dopings of 10¹⁷ to 10²¹ per cm³ that give the coefficient the carriers' own sign, and leave the Fermi level within 0.5 eV of the gap. At 300 and 600 K its coefficient is under 100 μV/K in size, so the carriers' own conduction of heat would leave a poor thermoelectric.", "The remaining notes are on the crystal's structure and ground state.", "The crystal's relaxation began in space group P-1 with 10 atoms in the primitive cell, and ended within 0.03 Å of the higher symmetry of space group C2/m.", "In r²SCAN, a gap as narrow as this crystal's is often half the real one, or less."]}, "run_times": {"this_property": ["r²SCAN+SOC single point with band energies, 8 runs (10 atoms, 5×5×5 k-mesh): from 20 s (bands at 14 k-points) to 71 s (bands at 144 k-points) on 16 vCPUs (Intel Xeon), summing to 6.4 min.", "Gaussian-process model of a hybrid's correction to the bands, 3 runs: 1 s each on 4 vCPUs (Intel Xeon), summing to 3 s.", "HSE06+SOC single point with band energies, 2 runs (10 atoms, 3×3×3 k-mesh, light settings): 83 s (bands at 18 k-points) and 94 s (bands at 23 k-points) on 16 vCPUs (Intel Xeon).", "BoltzTraP2, band interpolation and Boltzmann transport (10 atoms, 2 bands, 641 irreducible k-points): 6 s on 4 vCPUs (Intel Xeon).", "BoltzTraP2, band interpolation and search for valleys (10 atoms, 2 bands, 641 irreducible k-points): 6 s on 4 vCPUs (Intel Xeon).", "Together these used 2.5 vCPU-hours."]}}